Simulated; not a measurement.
{"formula": "Ca2SeBr2", "space_group": "P-3m1", "property": "refractive index and optical absorption", "method": {"name": "r²SCAN+rVV10 by independent particles, moved to HSE06's gap, without excitons, local fields, phonons or spin–orbit coupling", "program": "dft", "known_error": "In our tests on 54 crystals with direct gaps over 1.2 eV, it missed the refractive index measured below the gap by 3% on average, while Abbe numbers were about a quarter too high, and absorption near the edge was often only half the measured."}, "notes": ["Local fields would lower the index and the absorption most for light polarised perpendicular to its layers. In our tests on four layered semiconductors, that index less the one within the layers was 0.2 to 0.6 too high, so a large birefringence may be half the real one, and a small one many times too small or of the wrong sign.", "The remaining notes are on the crystal's structure and ground state.", "The gap in r²SCAN+rVV10 is typically 20 to 30% too narrow, by our tests."], "caution": "Some of these results are doubtful; see the notes after them.", "values": {"refractive_index_at_long_wavelengths": 1.94, "electronic_permittivity": 3.76, "refractive_index_at_589_nm": 1.99, "refractive_index_at_589_nm_by_polarisation": {"across c": 2.0, "along c": 1.97}, "birefringence_at_long_wavelengths": 0.028, "birefringence_at_589_nm": 0.033, "abbe_number": 24, "onset_of_direct_absorption_at_1_per_μm_eV": 4.9, "onset_above_band_gap_eV": 0.66, "onset_of_direct_absorption_at_10_per_μm_eV": 4.98, "direct_absorption_at_589_nm_per_μm": 0, "efficiency_of_an_ideal_solar_cell_0.5_μm_thick_by_direct_absorption_percent": 0.0}, "structure": {"cell": {"a": 4.202, "c": 9.659}, "sites": [["Ca", "2d", "1/3", "2/3", 0.1768], ["Se", "1a", 0, 0, 0], ["Br", "2d", "1/3", "2/3", 0.6618]], "relaxed_in": "r²SCAN+rVV10", "starting_structure": "a calculated one from the Alexandria database"}, "ground_state": {"method": "r²SCAN+rVV10", "program": "dft", "energy_above_hull_meV_per_atom": 2, "magnetic_order": "none"}, "notes_on_the_results": {"notes": ["Every transition is moved up by 0.66 eV, which makes the least direct gap 4.90 eV, as in HSE06. The band gap in HSE06 is 4.24 eV, and without phonons nothing is absorbed between the two.", "The transition across r²SCAN+rVV10's least direct gap, at M, is allowed: its Kane energy 2|p|²/m is 2.17 eV, as a mean over polarisations (3.3 across c and 0.00 along c).", "Some polarisation reaches 1 per μm at 4.90 eV, and at 5.04 eV all of them do, a spread of 0.14 eV. By axis, it is first reached at 4.90 eV across c and 5.04 eV along c.", "Up to 12 eV, the mean ε₂, smoothed by 0.1 eV, has peaks of 4.1 at 5.5 eV and 6.9 at 7.9 eV.", "Spin–orbit coupling, which is left out, narrows the least direct gap by 0.05 eV, and may move the onsets by as much.", "The onsets share the error of HSE06's gap. In our tests on crystals other than halides to which it gave 4 to 6 eV, HSE06 missed 14 measured band gaps by 0.4 eV on average, nearly always too narrow, and 28 edges of absorption by as much, either way.", "The remaining notes are on the crystal's structure and ground state.", "The crystal's relaxation began in space group C2/m with 5 atoms in the primitive cell, and ended within 0.03 Å of the higher symmetry of space group P-3m1."]}, "run_times": {"this_property": ["HSE06 single point with band energies (5 atoms, 42 k-points, bands at 4 k-points): 15 s on 16 vCPUs (Intel Xeon).", "r²SCAN+rVV10 single point with independent-particle optics (5 atoms, 120 k-points, 60-point k-mesh for the optics, 62 bands, k·p interpolation between the k-points): 30 s on 4 vCPUs (Intel Xeon).", "r²SCAN+rVV10 single point with independent-particle optics (5 atoms, 120 k-points, 1 k-point for the optics, 24 empty bands): 14 s on 4 vCPUs (Intel Xeon).", "Together these used 6.9 vCPU-minutes."]}}